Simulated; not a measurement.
{"formula": "VTe4I", "space_group": "P-1", "property": "Bader charges", "method": {"name": "r²SCAN+rVV10, with Bader's analysis of the density", "program": "our DFT code", "known_error": "In our tests on over 100 crystals, our DFT code's and VASP's mean charges of an element differed by 0.01 e in the median, and by about 0.3 e at most, in perchlorates, where our DFT code's match a calculation with all the electrons."}, "notes": ["Sites are numbered by element in the order of the structure's list, and are given only where an element's atoms differ by 0.05 e or more.", "A Bader charge is not an oxidation state: in a salt it's usually smaller, and in an alloy it also counts how the atoms share the space.", "Our own script averages the atoms' charges, and gives any maximum of the density on a bond between two like atoms of a non-metal or metalloid to those atoms.", "The values leave out spin–orbit coupling."], "caution": "The crystal's structure or ground state is in some doubt; see the notes after the results.", "values": {"mean_charges_e": {"V": 1.11, "Te": -0.17, "I": -0.44}, "charges_of_unlike_sites_e": {"Te1": -0.11, "Te2": -0.23, "Te3": -0.12, "Te4": -0.22}, "mean_basin_volumes_Å3": {"V": 10.6, "Te": 34.0, "I": 42.3}}, "structure": {"cell": {"a": 6.488, "b": 7.797, "c": 9.079, "alpha": 110.33, "beta": 110.52, "gamma": 100.83}, "sites": [["V", "2i", 0.2505, 0.0025, 0.0012], ["Te", "2i", 0.0532, 0.8525, 0.174], ["Te", "2i", 0.1639, 0.3202, 0.1913], ["Te", "2i", 0.3192, 0.8434, 0.7058], ["Te", "2i", 0.3951, 0.6844, 0.9386], ["I", "2i", 0.3267, 0.1898, 0.5735]], "relaxed_in": "r²SCAN+rVV10", "starting_structure": "a calculated one from the Open Quantum Materials Database"}, "ground_state": {"method": "r²SCAN+rVV10", "program": "our DFT code", "energy_above_hull_meV_per_atom": 99, "magnetic_order": "none"}, "notes_on_the_results": {"notes": ["The remaining notes are on the crystal's structure and ground state.", "Another structure of this formula, one built by analogy with a form of TaTe₄I, in space group P-1 too, with much the same sites but 4% larger in volume, lies 11 meV per atom below the crystal.", "In r²SCAN+rVV10, a gap as narrow as this crystal's is often half the real one, or less."]}, "run_times": {"this_property": ["Our DFT code, r²SCAN+rVV10 single point with Bader charges (12 atoms, 120 k-points): 32 s on 16 vCPUs (Intel Xeon)."]}}